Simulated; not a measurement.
{"material": "amorphous Sr₀.₉Ga₀.₁O₁.₀₅ on GaN", "family": "amorphous insulators on GaN and silicon carbide", "design": {"channel": "GaN", "host": "Sr", "guest": "Ga", "share": 0.1, "nitrogen": 0}, "what": "band alignment of amorphous Sr₀.₉Ga₀.₁O₁.₀₅ on GaN(0001)", "method": "The line-up is the mean of 10 stacks in r²SCAN, and the insulator's edges are the median of 6 vibrating cells in dielectric-dependent PBE0. All were quenched with the learned potential PET-MAD. The channel's edges are HSE06's, with spin–orbit coupling. The code is our DFT code, but for the channel's lattice and spin–orbit shift and the permittivity, which are VASP's. The interfaces are abrupt, with no interlayer. A stack has a gap if r²SCAN gives it over 0.3 eV at its one k-point. The others are averaged in, and the barriers are unsound if they are the majority. VASP is version 6.6.1, in our patched build r9 for the channel, and our patched build r10 for the permittivity. Stacks and cells of the glass are tested by their structures, with limits of our own, and those that fail are left out of the means. A stack fails if no chain of bonds leads through its insulator, if it holds a molecule of N₂, or if it partly crystallised. A cell of the glass fails for either of the last two reasons, and also counts as partly crystallised if neighbouring cations' bond-order vectors q₆ overlap by over 0.5 on average. One with a bond between two anions is also run in r²SCAN on 2×2×2 k-points, and fails unless it has a gap of at least 0.5 eV there. Any that fail several tests are counted under only one. The method's own check against measurements was made without these tests. PET-MAD gives forces in two ways, as the gradient of its energy and by a quicker direct prediction, which needn't agree with it. The glass alone was quenched with the gradient. The stacks, and the glasses in the method's own check against measurements, were quenched with the direct forces. On average, the middles of the stacks' films are 86% as dense as the glass. The optical permittivity is from r²SCAN in VASP.", "check_against_measurements": {"summary": "Barriers for holes were compared with 18 photoemission values from three groups, mostly of simple oxides on GaN. A change of insulator within one group's values was 0.63 eV off, against 1.03 eV for predicting no change, but among the metal oxides alone it was hardly better than predicting no change. Barriers for electrons failed the same check (1.6 eV off, no better than no change), and oxynitrides, the interface's own dipole and the other properties are unchecked.", "properties": {"barrier for holes": {"bar": "missed, with an error in a change of 0.63 eV, where 0.5 was allowed and predicting no change gives 1.03", "least_change_taken_as_resolved": "0.65 eV"}}, "failed": {"barrier for electrons": "an error in a change of 1.63 eV, against a bar of 0.50 and 1.60 for predicting no change"}}, "known_limit": "Against 12 measured cases on GaN and SiC, ten of this method's conduction edges were within about 0.8 eV, as often high as low. MgO's was about 3 eV too low, and that of an oxide of Al and Ti 1.5 eV too high. So a change in the barrier for electrons between insulators was no better than predicting none.", "caveats": ["By our own rule, a cell is partly crystallised if its cations' strongest Bragg peak is over half a perfect crystal's. Glassy ones have 0.15 to 0.4 of it, and some lie between.", "The hybrid's gaps of these glasses can miss those of real films by about 2 eV either way. Silica's is 9.9 eV against a measured 8.9 (Afanas'ev and Stesmans, 2000), and MgO's barriers on GaN are 2.3 eV for holes and 0.1 for electrons, against a measured 1.2 and 2.8 (Supardan and colleagues, 2019)."], "percent_of_stacks_with_a_gap": 100.0, "channel_gap_ev": 3.154, "values": {"electron_barrier_ev": 1.206, "hole_barrier_ev": 0.175, "insulator_gap_ev": 4.535, "density_g_cm3": 4.398, "optical_permittivity": 3.296}, "standard_errors_of_sampling": {"electron_barrier_ev": 0.126, "hole_barrier_ev": 0.11, "insulator_gap_ev": 0.083, "density_g_cm3": 0.052, "optical_permittivity": 0.029}, "tests_of_the_structures": {"stacks": {"calculated": 10, "passed": 10}, "cells_of_the_glass": {"calculated": 6, "passed": 6}}, "definitions": "The barrier for holes is the channel's valence edge less the insulator's, and that for electrons is the insulator's conduction edge less the channel's. By our own rule, the glass's valence edge passes over one filled level for every 20 anions, which in oxides usually puts it 0.2 to 0.7 eV under the highest, and with nitrogen can put it further. Its conduction edge passes over up to as many empty levels that are spread over fewer than ten atoms.", "run_times": ["r²SCAN and HSE06 on the channel's crystal in our DFT code (4 atoms): 11 s on 16 vCPUs (Intel Xeon).", "melt and quench of the insulator on the channel with PET-MAD, 10 runs (290 atoms): 1,496 to 3,274 s each on 16 vCPUs (AMD EPYC).", "r²SCAN relaxation of the stack in our DFT code, 10 runs (380 atoms): 614 to 1,552 s each on 16 vCPUs (Intel Xeon).", "melt, quench and vibrations of the glass with PET-MAD, on its energy's gradient, 6 runs (113 atoms): 4,533 to 4,594 s each on 4 vCPUs (AMD EPYC).", "r²SCAN relaxation of the glass in our DFT code, 6 runs (113 atoms): 132 to 461 s each on 16 vCPUs (AMD EPYC).", "levels of the glass in our DFT code, once with HSE06 and twice with dielectric-dependent PBE0, 6 runs (113 atoms): 362 to 611 s each on 16 vCPUs (AMD EPYC)."]}